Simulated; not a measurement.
{"title": "A matched pair for the selective deposition of Mo: MoCl₅, with no inhibitor, on Cl-covered Cu and on SiO₂", "precursor": "MoCl₅ [molybdenum pentachloride]", "co-reactant": "H₂ [hydrogen]", "series": ["Selective deposition: MoCl₅ [molybdenum pentachloride], with no inhibitor, on two surfaces. The first is each member in turn, and the second is amorphous SiO₂ with 4.1 OH per nm²", "Selective deposition: each precursor, with no inhibitor, on two surfaces. The first is Cu(100), with half a layer of Cl in fourfold hollows (c(2×2)), and the second is amorphous SiO₂ with 4.1 OH per nm²"], "method": "Plane-wave PAW DFT, on periodic slabs. Learned potentials quenched any glass and proposed the poses and paths, and r²SCAN+rVV10 refined the lowest, so it gives the structures, bond lengths and charges. The other functionals' energies are single points on those structures, with hybrids only where the slab has a gap. A lower pose or path may exist, and only a few sorts of first reaction were searched.", "known_errors": "Such calculations failed our test of whether they predict a measured selectivity. A kinetic rule, which we fixed beforehand, turned their energies into a call of growth on one surface, on the other, or with no selectivity. It was right for 22 of 50 published cases (44%), where always saying “no selectivity” is right for 25. Of the 25 selective cases it got 6 and had 3 backwards, and it called 9 of the other 25 selective. Where all the functionals agreed it was right for 19 of 38. On 24 further cases it got 11, as does that same guess. This tests the slabs, the energies and that rule together, and says nothing of any one energy's accuracy. The simpler comparisons of rates that are given here weren't tested themselves, and neither they nor the methods' agreement should be read as a forecast of whether or where a film grows. Each surface is one small, ideal patch, which is taken to stay as it is. A rate is that of the most reactive site that was found, however scarce, so a face with few such sites can seem as reactive as one with many. Steps, grain boundaries, dirt, later reactions, the precursor's decomposition in the gas and the growth of nuclei are left out, so a ratio of first steps' rates isn't a film's selectivity. This method's transition states missed our check against measurements: r²SCAN+rVV10 put 18 of 19, mostly of small molecules on silicon and metals, lower against the gas than experiments do, and was off by 0.38 eV on average (76% of their mean size, or 3.7 decades in a rate at 250 °C), and rev-vdW-DF2 by 0.30 eV (59%). A second check judged r²SCAN+rVV10's mean errors by pass marks that we fixed beforehand. Its measurements are mostly of small molecules, and its desorptions mostly of weakly bound ones, near 200 K. The 55 free-energy barriers to desorption from metals were 22% off, mostly too high, which passes, but is no better than guessing one value for all (rev-vdW-DF2 was 30% off, mostly too low, and misses). Without Au and Ag r²SCAN+rVV10's error is 32%, which would miss. The 31 on bare oxides and graphite were 18% off, which passes (rev-vdW-DF2 was 29% off, and misses). The 20 prefactors of desorption were 1.5 decades off, mostly too high, which only just passes, but is no better than guessing one value for all. The 16 free-energy barriers to a first reaction on metals were 26% off, mostly too low, which misses (rev-vdW-DF2 was 26% off, mostly too low, and misses). The 14 free-energy barriers to a layer's decomposition on metals were 51% off, mostly too high, which misses, and is no better than guessing one value for all (rev-vdW-DF2 was 50% off, and misses). The worst was four times too high, in a perfect layer that left its fragments no free site, and 3 more layers gave no value. The 10 chances that a precursor reacts at a collision were 4.2 decades off, too high in 8, which misses, and is no better than guessing one value for all (rev-vdW-DF2 was 4.0 decades off, too high in 8, and misses). About half of those references are our estimates from the dose that saturates a face, whereas the calculation is for its best site. The 12 chances that H₂ or CH₄ reacts at a collision with a metal were 1.6 decades off, too high in 12, which passes (rev-vdW-DF2 was 1.0 decades off, too high in 10, and passes). The 43 full layers' densities were 27% off, which misses. On metals the outcome was right for 42 of 43 molecules that react on heating, and 18 of 27 that leave whole, which misses. Another 5 of its slowest cases hadn't ended. No rate was checked for a precursor of Mo, Ru or Hf, on a native oxide, or for any precursor on a layer. The SiO₂ slab isn't in its lowest form. The values here count from the slab as it was prepared, unless they say otherwise.", "definitions": "Energies are electronic ones, in eV, with no zero-point term. A binding energy, a top and a reaction energy count from the surface and the molecule apart, and are negative where they lie lower. A reaction's top is its highest saddle, or what stands in for one, and its products may lie higher still. Its barrier is that top above the whole molecule's bound state, as it's given. No barrier was searched between that state and the gas or a path's start, so the desorption barrier is taken as the binding's size. A reaction's values are those of the site where its path was followed, and its product may lie lower at another. A table of the fastest reaction's rates takes each method's own fastest at each temperature. A star marks what is bound to the surface, and ·H a molecule or ligand that has taken up a hydrogen.", "rates": {"about": "Rates are by transition-state theory, from each named method's energies on r²SCAN+rVV10's structures, with a value for each temperature. The spread is the range of the methods' logarithms. rev-vdW-DF2 and optB88-vdW are close kin, so their agreement shows little. Gases are ideal, with their translation, rigid rotation, symmetry number and spin. Calculated vibrations are r²SCAN+rVV10's harmonic ones, of the whole molecule and of the surface's light atoms that it engages. A small imaginary one counts as real, and any under 50 cm⁻¹ is raised to that. Estimated vibrations come from a rule of ours, which turns a gas's rigid motions into soft vibrations and is fitted to calculated ones, so their prefactors are only typical ones. On 919 calculated states, most of them outside that fit, it misses the free energy's thermal part by 12% on average (about 13-fold in a rate at 280 °C), and by far more with bulky ligands, so it's shifted to match a like calculated state where there is one. Where H₂ meets a precursor's fragment, the estimate for a top or an added product is instead the median of the like calculated ones, which misses those by 7% on average. Every site is taken to cover 0.2 nm², to match the calculated one, to ignore its neighbours and to trap each molecule that strikes it while it's empty. Desorption follows from that by detailed balance. “At once” marks a constant over kT/h, about 10¹³ s⁻¹, where this theory fails and no spread is given. A reaction's rate is how fast an unreacted site is converted for good, if that were its only reaction. A product can fall back until its by-product leaves, or until a further step uses it up, which is assumed to take a second. Only the time that a site spends unreacted is counted, so a rate can exceed that step's. An H atom that splits off an arriving molecule on a metal is assumed not to return. The rate includes the wait for a molecule, so it can't exceed the collisions, and methods that all reach that limit may still differ on the barrier. Tunnelling, other conformers and a weakly bound molecule's free gliding are left out, so the spread isn't the whole error. These are single steps on an ideal face, and not rates of growth.", "celsius": [250, 400, 550], "pressures_Pa": {"precursor": 10, "co-reactant": 100}}, "surfaces": {"Cl-covered Cu": {"is": "Cu(100), with half a layer of Cl in fourfold hollows (c(2×2))", "work_function_eV": {"r²SCAN+rVV10": 5.36}}, "SiO₂": {"is": "amorphous SiO₂ with 4.1 OH per nm²", "note": "This is one patch of 1.5 nm² of one glass, whose sites differ from each other and from other patches'. It has strained small rings, and hollows about 5 Å deep.", "slab's_band_edges_from_the_vacuum_eV": {"r²SCAN+rVV10": {"highest_filled": -8.15, "lowest_empty": -1.93}, "HSE06-D3(BJ)": {"highest_filled": -9.09, "lowest_empty": -1.75}}}}, "precursor_on_the_clean_surfaces": {"Cl-covered Cu": {"cell": "1.01 nm², 72 atoms before the gas, 4×4 k-points and 510 eV", "whole_molecule": {"held_by": "no bond or hydrogen bond, going by distances", "shortest_distances_Å": {"its Mo to the face's Cl": 3.18}, "its_most_stretched_bond": "Mo–Cl, by 3%", "bader_charge_of_the_bound_molecule_e": -0.2, "binding_energy_eV": {"r²SCAN+rVV10": -0.64, "rev-vdW-DF2": -0.5, "optB88-vdW": -0.69, "spread": "0.19 eV (30%)"}, "vibrations": "calculated", "desorption": {"log10_prefactor_per_second_at_400_C": 16.8, "log10_rate_constant_per_second": {"r²SCAN+rVV10": [12.0, 13.1, "at once"], "rev-vdW-DF2": ["at once", "at once", "at once"], "optB88-vdW": [11.5, 12.7, "at once"]}}}, "fastest_reaction_by_r²SCAN+rVV10_at_400_C": {"doubts": ["Some of these results are doubtful; see the notes after them."], "sort": "scission of its Mo–Cl bond", "lengths_at_its_top_Å": {"Mo–Cl, parting": 4.01}, "bader_charge_of_the_gas's_atoms_at_its_end_e": -0.66, "reaction_energy_eV": {"rev-vdW-DF2": 0.01, "optB88-vdW": -0.29}, "vibrations": "calculated", "log10_prefactor_per_second_at_400_C": 12.8, "notes_on_the_results": {"doubts": ["By r²SCAN+rVV10 at 400 °C its product mostly falls back, so its rate rests on the assumed further step, and would be higher if that is quicker.", "One of its bonds parts where no saddle was located, so its saddle is that of another stage."]}}, "log10_rate_of_the_fastest_reaction_per_site_per_second": {"r²SCAN+rVV10": [-12.9, -13.0, -13.0], "rev-vdW-DF2": [-14.5, -14.3, -14.1], "optB88-vdW": [-11.6, -12.0, -12.3], "spread": [2.9, 2.3, 1.8]}, "other_reactions": [{"r²SCAN+rVV10": {"reaction_energy_eV": -0.01}, "notes_on_the_results": {"doubts": ["At 400 °C its product mostly falls back."]}}]}, "SiO₂": {"cell": "1.45 nm², 101 atoms before the gas, 1×1 k-points and 540 eV", "whole_molecule": {"held_by": "1 bond between its Mo and the face's O and 1 hydrogen bond between its Cl and the face's H", "shortest_distances_Å": {"its Mo to the face's O": 2.28, "its Cl to the face's H": 2.11}, "bader_charge_of_the_bound_molecule_e": -0.04, "binding_energy_eV": {"r²SCAN+rVV10": -1.08, "rev-vdW-DF2": -0.9, "optB88-vdW": -1.18, "HSE06-D3(BJ)": -1.15, "spread": "0.28 eV (26%)"}, "vibrations": "calculated", "desorption": {"log10_prefactor_per_second_at_400_C": 17.6, "log10_rate_constant_per_second": {"r²SCAN+rVV10": [8.3, 10.4, 11.7], "rev-vdW-DF2": [10.0, 11.7, 12.8], "optB88-vdW": [7.4, 9.7, 11.1], "HSE06-D3(BJ)": [7.6, 9.9, 11.3], "spread": [2.6, 2.0, 1.7]}}}, "fastest_reaction_by_r²SCAN+rVV10_at_400_C": {"equation": "O–H* + MoCl₅ → O–MoCl₄* + HCl", "doubts": ["Some of these results are doubtful; see the notes after them."], "sort": "exchange of its Cl with the face's O–H", "lengths_at_its_top_Å": {"O–H, parting": 1.83, "H–Cl, forming": 1.31, "Mo–O, forming": 1.96}, "reaction_energy_with_the_by_product_in_the_gas_eV": {"r²SCAN+rVV10": -0.2, "rev-vdW-DF2": -0.15, "optB88-vdW": -0.4, "HSE06-D3(BJ)": -0.35, "spread": "0.25 eV (125%)"}, "the_same_with_the_product_settled_to_a_lower_form_which_the_rates_do_not_use_eV": {"r²SCAN+rVV10": -0.67, "rev-vdW-DF2": -0.5, "optB88-vdW": -0.65, "HSE06-D3(BJ)": -0.72, "spread": "0.22 eV (33%)"}, "desorption_barrier_of_the_by_product_eV": {"r²SCAN+rVV10": 0.34, "rev-vdW-DF2": 0.31, "optB88-vdW": 0.4, "HSE06-D3(BJ)": 0.37, "spread": "0.09 eV (26%)"}, "vibrations": "calculated", "log10_prefactor_per_second_at_400_C": 13.3, "notes_on_the_results": {"doubts": ["Another proposed path, which might be lower, came to nothing in DFT."]}}, "log10_rate_of_the_fastest_reaction_per_site_per_second": {"r²SCAN+rVV10": [3.1, 2.3, 1.8], "rev-vdW-DF2": [2.2, 1.6, 1.2], "optB88-vdW": [4.1, 3.7, 3.1], "HSE06-D3(BJ)": [3.8, 3.0, 2.4], "spread": [1.9, 2.1, 1.9]}, "other_reactions": [{"equation": "MoCl₅ → MoCl₄* + Cl*", "no_result": "DFT followed it, but its top, its product or its rate was unsound, so its values are left out. As calculated it wasn't clearly faster than those that are given, though it might be."}]}}, "co_reactant_on_the_clean_surface": {"Cl-covered Cu": {"cell": "1.01 nm², 72 atoms before the gas, 4×4 k-points and 510 eV", "whole_molecule": {"held_by": "no bond or hydrogen bond, going by distances", "shortest_distances_Å": {"its H to the face's Cl": 3.23}, "bader_charge_of_the_bound_molecule_e": 0.0, "binding_energy_eV": {"r²SCAN+rVV10": -0.04, "rev-vdW-DF2": -0.05, "optB88-vdW": -0.07, "spread": "0.03 eV"}, "vibrations": "calculated", "desorption": {"log10_prefactor_per_second_at_400_C": 11.3, "log10_rate_constant_per_second": {"r²SCAN+rVV10": [12.0, 11.9, 11.7], "rev-vdW-DF2": [11.9, 11.8, 11.7], "optB88-vdW": [11.8, 11.7, 11.6], "spread": [0.2, 0.2, 0.1]}}}, "fastest_reaction_by_r²SCAN+rVV10_at_400_C": {"equation": "Cl* + H₂ → H* + HCl", "sort": "condensation of its H–H with the face's Cl", "lengths_at_its_top_Å": {"H–H, parting": 1.17, "H–Cl, forming": 1.44, "H–Cu, forming": 1.67}, "barrier_eV": {"r²SCAN+rVV10": 1.37, "rev-vdW-DF2": 1.36, "optB88-vdW": 1.43, "spread": "0.07 eV (5%)"}, "top_eV": {"r²SCAN+rVV10": 1.32, "rev-vdW-DF2": 1.31, "optB88-vdW": 1.36, "spread": "0.05 eV (4%)"}, "reaction_energy_with_the_by_product_in_the_gas_eV": {"r²SCAN+rVV10": 1.08, "rev-vdW-DF2": 0.94, "optB88-vdW": 1.01, "spread": "0.14 eV (13%)"}, "desorption_barrier_of_the_by_product_eV": {"r²SCAN+rVV10": 0.18, "rev-vdW-DF2": 0.15, "optB88-vdW": 0.2, "spread": "0.05 eV (28%)"}, "vibrations": "calculated", "log10_prefactor_per_second_at_400_C": 8.9}, "log10_rate_of_the_fastest_reaction_per_site_per_second": {"r²SCAN+rVV10": [-9.1, -6.3, -4.5], "rev-vdW-DF2": [-8.9, -6.2, -4.4], "optB88-vdW": [-9.4, -6.5, -4.7], "spread": [0.5, 0.3, 0.3]}, "other_reactions": [{"equation": "H₂ → H* + H*, on the face's metal atoms", "doubts": ["Some of these results are doubtful; see the notes after them."], "r²SCAN+rVV10": {"top_eV": 1.57, "reaction_energy_eV": 0.03}, "notes_on_the_results": {"doubts": ["Its reaction energy is that of a lower form of the product, to which no way was calculated."]}}]}}, "comparison": {"about": "These are calculated steps on ideal slabs, and no forecast of whether or where a film grows, even where the methods agree. A rule that we built on such steps called 22 of 50 published cases of selective deposition rightly (44%), where always saying “no selectivity” gets 25. What follows comes from the same states as the rates above. The precursor's uptake is how often an empty site gains it for at least a second. Where the bound molecule stays that long, every collision is assumed to count, less any that a calculated saddle before that state turns back. Otherwise it's the collisions times the chance of its likeliest reaction that leaves its central atom there. It has a range where a product can fall back or carry that atom off, or where the whole molecule, if it ignored its neighbours, would fill most sites but leaves within a second, as the further step that uses that state up takes a second or no time. Where r²SCAN+rVV10 has a by-product leave within that second, its calculated exit is the further step, and gives no range.", "log10_of_the_precursor's_uptake_on_Cl-covered Cu_over_that_on_SiO₂": {"r²SCAN+rVV10": ["-16.0 to -4.2", "-15.3 to -3.2", "-14.9 to -2.5"], "rev-vdW-DF2": ["-16.7 to -4.5", "-15.8 to -3.4", "-15.3 to -2.8"], "optB88-vdW": ["-15.8 to -3.6", "-15.7 to -3.3", "-15.3 to -2.8"], "spread": [0.9, 0.5, 0.4]}, "at_400_C": "By r²SCAN+rVV10, on Cl-covered Cu the precursor is taken up by reacting (MoCl₅ → MoCl₄* + Cl* (one of its paths)), at under 10^-10 s⁻¹, or at about 10^-1 s⁻¹ if that product, which can fall back, is used up at once. On Cl-covered Cu part of that reaction's way has no calculated top, so the rate may be too high. On SiO₂ the precursor is taken up by reacting (O–H* + MoCl₅ → O–MoCl₄* + HCl), at about 10^2 s⁻¹. On SiO₂ that reaction may have an easier way than the one that is given, so the rate may be too low. Its calculated uptake is at least tenfold faster on SiO₂ by all 3 methods."}, "run_times": {"about": "Measured hours of all the calculations that this pair draws on, most of which other records share. A card is a GPU.", "programs": ["dft", "dft", "PET-MAD-S 1.6.0", "simple-dftd3 1.7"], "r²SCAN+rVV10": {"core_hours": 2185.92}, "rev-vdW-DF2": {"core_hours": 64.4}, "optB88-vdW": {"core_hours": 81.36}, "HSE06-D3(BJ)": {"core_hours": 6.76, "card_hours": 0.06}, "ωB97M-V": {"core_hours": 2.57}, "searches, and other runs": {"core_hours": 162.34, "card_hours": 0.06}}}